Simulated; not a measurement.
{"formula": "HoFe2Si2", "space_group": "I4/mmm", "property": "electric field gradients and quadrupole couplings", "method": {"name": "r²SCAN", "program": "our DFT code", "known_error": "In our tests on 74 crystals, none a known magnet or with a U, 83 quadrupole couplings lay typically 10% from the measured ones, but small ones can be far off, and in four salts with nearly degenerate d orbitals Fe's Mössbauer splittings were mostly 1.6 to 3 times too large."}, "notes": ["The gradients are for atoms at rest. Vzz is the tensor's principal value of largest size.", "The gradients are those of the magnetic state, whose order, uneven filling of the orbitals or slight distortion can give a site a gradient or an asymmetry that the structure's symmetry forbids. Where it makes a site's atoms differ, the largest is given.", "In our tests on five metals of lanthanides with 4f in the core, each relaxed in both codes, our DFT code's and VASP's gradients at atoms other than the lanthanide and Pt differed by up to a quarter, and small ones and their asymmetries by more.", "The remaining notes are on the crystal's structure and ground state.", "Ho is calculated as trivalent, with its 4f electrons held in the core, so their moment and levels are left out. Its PAW file is pslibrary's, regenerated with an added f projector that was set by agreement with VASP.", "r²SCAN can give a metal moments that are too large, or that the real one lacks, and can choose the wrong order."], "caution": "Some of these results are doubtful; see the notes after them.", "values": {"sites": {"Ho": {"Vzz_1e21_V_per_m2": null}, "Fe": {"Vzz_1e21_V_per_m2": -0.9, "asymmetry": 0.0, "Vzz_axis": "along c"}, "Si": {"Vzz_1e21_V_per_m2": 1.36, "asymmetry": 0.0}}}, "structure": {"cell": {"a": 3.842, "c": 10.43}, "sites": [["Ho", "2a", 0, 0, 0], ["Fe", "4d", 0, 0.5, 0.25], ["Si", "4e", 0, 0, 0.3863]], "relaxed_in": "r²SCAN", "starting_structure": "a calculated one from the Materials Project"}, "ground_state": {"method": "r²SCAN", "program": "our DFT code", "energy_above_hull_meV_per_atom": 0, "magnetic_order_without_4f_moments": "ferromagnetic"}, "notes_on_the_results": {"notes": ["In 10²¹ V/m², Vzz comes out as −2.37 (asymmetry 0.00) at Ho. That isn't given as a value, since the 4f electrons are frozen as a round shell, which leaves out their own gradient.", "By Löwdin's projections, Fe's d orbitals hold 6.77 electrons, and dxy + dx²−y² − (dxz + dyz)/2 − dz² is −0.07, with z along the axis of Vzz. These counts move charge from anions to cations, so they compare only between sites with like neighbours, and to about 0.03 electron. A positive imbalance makes Vzz more positive, but uneven p orbitals, which aren't counted, often outweigh it.", "At Si, a coarser mesh of k-points may change the gradient by up to a quarter, or by 0.04 × 10²¹ V/m² where it is small."]}, "run_times": {"this_property": ["Our DFT code, r²SCAN single point with electric field gradients (5 atoms, 5,400 k-points, spin-polarised): 29 s on 16 vCPUs (AMD EPYC).", "Our DFT code, r²SCAN single point with electric field gradients (5 atoms, 2,304 k-points, spin-polarised): 43 s on 4 vCPUs (AMD EPYC).", "Our DFT code, r²SCAN single point (5 atoms, 1,125 k-points, spin-polarised): 24 s on 4 vCPUs (AMD EPYC).", "Together these used 12 vCPU-minutes."]}}